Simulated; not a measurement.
{"formula": "Sc2Te3", "space_group": "R-3m", "property": "band gap", "method": {"name": "HSE06, without phonons or spin–orbit coupling, but for the values that name the coupling", "program": "dft", "known_error": "In our tests on 150 semiconductors to which it gave 1 to 4 eV, HSE06 missed the measured gap by 0.3 eV on average, and was up to about 1 eV too narrow in ionic ones."}, "notes": ["The change that spin–orbit coupling makes to the gap is from HSE06 made self-consistent with it.", "In our tests on 16 gaps under 4 eV, HSE06 with the coupling was 0.2 eV narrower than measured on average, and it can be 1 eV narrower in an ionic crystal.", "Coordinates of k are in the reciprocal axes of the conventional cell."], "values": {"band_gap_eV": 1.1, "gap_type": "indirect", "valence_top_at": "Γ", "conduction_bottom_at": "zone-boundary point k = (0.5, 0, 0.5)", "least_direct_gap_eV": 1.91, "least_direct_gap_at": "Γ", "band_gap_with_spin_orbit_eV": 0.77, "least_direct_gap_with_spin_orbit_eV": 1.57}, "structure": {"cell": {"a": 4.123, "c": 30.527}, "sites": [["Sc", "6c", 0, 0, 0.3956], ["Te", "3a", 0, 0, 0], ["Te", "6c", 0, 0, 0.2209]], "relaxed_in": "r²SCAN+rVV10", "starting_structure": "a calculated one from the Alexandria database"}, "ground_state": {"method": "r²SCAN+rVV10", "program": "dft", "energy_above_hull_meV_per_atom": 58, "band_gap_eV": 0.72, "band_gap_with_spin_orbit_eV": 0.43, "magnetic_order": "none"}, "notes_on_the_results": {"notes": ["The remaining notes are on the crystal's structure and ground state.", "The crystal lies 58 meV per atom above another structure of this formula, a measured one (COD 9008008) in space group Fddd."]}, "run_times": {"this_property": ["HSE06 single point with band energies (5 atoms, 98 k-points, bands at 2 k-points): 18 s on 16 vCPUs (AMD EPYC).", "HSE06 single point (5 atoms, 32 k-points): 6 s on 16 vCPUs (AMD EPYC).", "HSE06+SOC single point (5 atoms, 32 k-points): 23 s on 16 vCPUs (AMD EPYC).", "Together these used 13 vCPU-minutes."]}}